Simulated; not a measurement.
{"step": "RuH(PF2)* → Ru(PF2)* + H*", "face": "Ru(0001)", "about": "Part of a network of reactions for the thermal atomic layer deposition of Ru on itself. The slab was cut from the crystal at rev-vdW-DF2's lattice (a = 2.711, c = 4.276 Å), and is 6.4 Å thick, with its lowest 50% of atoms held. In rev-vdW-DF2's tests of this slab with Cl, CO and an adatom, a finer k-mesh than the energies' moved an energy of adsorption by up to 0.01 eV (0.5%), a wider cell (where the site was the same) by 0.01 eV (0.6%), and more held layers by 0.07 eV (3.3%), where the percentages are of those energies' mean size.", "method": "Plane-wave PAW DFT in our DFT code. rev-vdW-DF2 made the structures and vibrations, from starts that learned potentials proposed, and r²SCAN+rVV10, optB88-vdW and RPBE are single points on those structures. optB88-vdW is close kin to rev-vdW-DF2, so their agreement shows little, and RPBE has no dispersion, so it binds large fragments too weakly. A star marks what is adsorbed. Each fragment is alone in its cell on a clean face, where a film that grows is crowded and rough. Energies are electronic, with no zero-point energy unless they say so. The slab is Ru64, with its lowest 32 atoms held, in a cell of 1.02 nm² by 22.5 Å, with a dipole correction. Its k-mesh is 2×2 shifted for structures and 3×3 shifted for energies, which are extrapolated from a Gaussian smearing of 0.2 eV. Each energy had a search for lower electronic states. rev-vdW-DF2's also tested for a magnet, and the other methods have spin only where it found one. Wavenumbers are with the slab held still, so by the reduced mass the stretch of a bond to one of its atoms is too low, by up to about half where that atom is much the lighter. Reactants and products are each at their lowest found, and apart, from runs that aren't among those timed here. Atoms count as bonded within 1.22 times the sum of their covalent radii plus 0.1 Å, and hollows of different stacking aren't told apart.", "search": "The learned potential PET-MAD began 18 scans and 40 guesses with the bonds half made, and refined the lowest, which it also tried at 24 other places. Another learned potential climbed from 32 copies of the lowest tops. DFT tried 2 of the lowest paths, and a lower one may exist. Moves between sites and conformers are taken to be faster than the step. One calculator jumped between all these structures, which is the likely cause of any warning on its trajectory's energy.", "known_errors": ["Against 15 barriers of small molecules on Ru, Rh, Ir and NiAl, derived from measurements (three are those of functionals that match molecular beams, one of them RPBE), the mean absolute error was 0.41 eV (46% of the mean size) in rev-vdW-DF2, 0.50 (55%) in r²SCAN+rVV10, 0.35 (39%) in optB88-vdW and 0.16 (18%) in RPBE. On average rev-vdW-DF2 put the 7 from the gas 0.56 eV (77%) too low, the 5 splittings on the surface 0.29 eV (31%) too low and the 3 recombinations 0.28 eV (22%) too high. In rev-vdW-DF2, 29 differences between them of over 0.2 eV (0.87 on average) were 58% off, and 86% had the right sign. So rev-vdW-DF2 missed our pass mark (0.2 eV and 25%, with differences under 50% off and 85% right in sign). RPBE met it. Trends between faces are barely tested. No measured case had a halogen, a precursor or a large ligand, or was on Mo or a silicide.", "In all 26 whole reactions that were checked against tabulated enthalpies (of metal halides, carbonyls and RuO₄), all four methods put the way from the gaseous precursor to the film too far uphill, by a mean 1.6 to 1.9 eV a molecule (47% to 57% of the mean size). Their spread doesn't show this error, and how it's shared among the steps is unknown.", "A random 162 steps were searched again on PET-MAD alone, about three times as hard and from another seed. In rev-vdW-DF2 its top was over 0.1 eV lower (about 14% of a typical barrier) in 24, and that much higher in 11. Only 10 of the lower ones were converged saddles that lead to the products, and those were at most 0.5 eV lower.", "As a test of the program alone, VASP made r²SCAN+rVV10 single points on the same structures for 1099 steps of smaller fragments without spin. Its barriers differed from our DFT code's by a mean 0.004 eV (0.6% of their mean size), and by at most 0.03."], "outcome": "The top is a saddle that was converged on DFT's forces, with a negative curvature along its mode. DFT relaxations from its two sides gave the structures before and after it. Those could stop at 0.05 eV/Å, so either may be a shelf and no true minimum.", "top_above_the_reactants_eV": {"rev-vdW-DF2": 0.11, "r²SCAN+rVV10": 0.11, "optB88-vdW": 0.16, "RPBE": 0.14, "range": "0.05 eV, 38% of their mean size (0.05 eV without RPBE)"}, "reaction_energy_eV": {"rev-vdW-DF2": 0.01, "r²SCAN+rVV10": 0.01, "optB88-vdW": 0.06, "RPBE": 0.04, "range": "0.05 eV, of values near zero (0.05 eV without RPBE)", "signs": "too near zero to tell"}, "rates": {"about": "By transition-state theory, at kT/h over the highest in free energy of the top and the two sides, with no tunnelling, diffusion or count of equivalent paths. Where two fragments meet, a constant is per site, and is to be multiplied by both coverages. The adsorbate's atoms vibrate harmonically on a rigid slab, with imaginary modes and those under 50 cm⁻¹ raised to that, which understates the entropy of what is loosely bound.", "°C": [200, 300, 400], "forward": {"rev-vdW-DF2_zero_point_change_to_the_top_eV": -0.06, "rev-vdW-DF2_prefactor_over_the_top_at_300_°C_per_s": "5.9e+12", "log10_rate_constant_per_s": {"rev-vdW-DF2": [12.2, 12.3, 12.4], "r²SCAN+rVV10": [12.2, 12.3, 12.4], "optB88-vdW": [11.6, 11.9, 12.1], "RPBE": [11.9, 12.1, 12.2], "range": [0.6, 0.4, 0.3], "range_without_RPBE": [0.6, 0.4, 0.3]}}, "backward": {"rev-vdW-DF2_zero_point_change_to_the_top_eV": -0.05, "rev-vdW-DF2_prefactor_over_the_top_at_300_°C_per_s": "7.7e+12", "log10_rate_constant_per_s": {"rev-vdW-DF2": [12.2, 12.4, 12.5], "r²SCAN+rVV10": [12.3, 12.4, 12.5], "optB88-vdW": [12.2, 12.4, 12.5], "RPBE": [12.2, 12.4, 12.5], "range": [0.1, 0.0, 0.0], "range_without_RPBE": [0.1, 0.0, 0.0]}}}, "in_rev-vdW-DF2": {"apart": {"RuH(PF2)*": "Ru to 3 Ru; P to 1 Ru; H to 1 Ru", "Ru(PF2)*": "Ru to 3 Ru; P to 3 Ru", "H*": "H to 3 Ru"}, "along_the_path": {"before": {"eV_against_the_top_on_the_structures_mesh": -0.01, "parting_Ru1–H5_Å": 2.0, "bonded": "Ru to 3 Ru; P to 2 Ru; H to 2 Ru"}, "top": {"eV_against_the_top_on_the_structures_mesh": 0.0, "parting_Ru1–H5_Å": 2.34, "bonded": "Ru to 3 Ru; P to 3 Ru; H to 2 Ru"}, "after": {"eV_against_the_top_on_the_structures_mesh": 0.0, "parting_Ru1–H5_Å": 2.57, "bonded": "Ru to 3 Ru; P to 3 Ru; H to 3 Ru"}}, "at_the_top": {"bonds_to_the_slab_Å": {"Ru1–Ru(s)": [2.35, 2.49, 2.69], "P3–Ru(s)": [2.28, 2.69, 2.95], "H5–Ru(s)": [1.86, 1.92]}, "own_bonds_Å": {"Ru1–P3": 2.27, "F2–P3": 1.62, "P3–F4": 1.63}, "bader_charge_e": -0.39, "bader_charges_e": {"Ru1": 0.04, "F2": -0.8, "P3": 1.42, "F4": -0.79, "H5": -0.26}, "work_function_eV": {"clean": 5.3, "with_it": 5.28}, "d_band_centre_of_the_bonded_atoms_when_clean_eV": -1.46, "largest_move_of_a_slab_atom_Å": 0.17, "wavenumbers_cm-1": "206i 52 79 96 135 156 172 194 220 378 385 684 697 735 1117", "structure_Å": "Ru1 0.00 0.00 1.91; F2 1.94 -2.48 2.95; P3 0.62 -2.18 2.07; F4 -0.39 -2.70 3.23; H5 -0.94 2.04 1.25; Ru(s) -1.13 -0.92 0.05; Ru(s) 1.77 -0.83 0.05; Ru(s) 0.40 1.60 0.04; Ru(s) 0.39 -3.21 0.06; Ru(s) -2.34 1.52 0.05"}}, "run_times": ["a search for a fragment's poses with the learned potential PET-MAD (69 atoms): 474 s on 16 vCPUs (Intel Xeon).", "a search for a step's saddles with the learned potential PET-MAD (69 atoms): 642 s on 16 vCPUs (Intel Xeon).", "rev-vdW-DF2 search for a saddle and its ends in our DFT code, with the learned potential PET-MAD choosing the steps (69 atoms): 543 s on 16 vCPUs (Intel Xeon).", "rev-vdW-DF2 relaxation of a slab in our DFT code (64 atoms): 29 s on 16 vCPUs (AMD EPYC).", "rev-vdW-DF2 single point on a slab in our DFT code, with a search for lower electronic states, 3 runs (64 to 69 atoms): 16 to 334 s each on 16 vCPUs (AMD EPYC, Intel Xeon).", "r²SCAN+rVV10 single point on a slab in our DFT code, with a search for lower electronic states, 2 runs (64 to 69 atoms): 130 to 264 s each on 16 vCPUs (AMD EPYC).", "optB88-vdW single point on a slab in our DFT code, with a search for lower electronic states, 2 runs (64 to 69 atoms): 32 to 103 s each on 16 vCPUs (AMD EPYC, Intel Xeon).", "RPBE single point on a slab in our DFT code, with a search for lower electronic states, 2 runs (64 to 69 atoms): 24 to 71 s each on 16 vCPUs (AMD EPYC, Intel Xeon).", "searches for saddles and their ends with a learned potential, and not DFT (69 atoms): 16 s on one shared H100.", "rev-vdW-DF2 force constants of an adsorbate by finite differences in our DFT code (69 atoms): 403 s on 16 vCPUs (AMD EPYC)."]}